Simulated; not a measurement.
{"formula": "Sc2Ru4Al3", "space_group": "P-3m1", "property": "Mössbauer parameters", "of": {"nucleus": "99Ru"}, "method": {"name": "r²SCAN", "program": "dft", "known_error": "In our tests its isomer shifts missed 11 measured ones by 0.06 mm/s on average, of a range of 1.9."}, "notes": ["The parameters are for atoms at rest. Velocities are for the γ ray of 89.4 keV. The coupling is eQVzz, for the excited level's tabulated quadrupole moment Q of +231 mb (Stone, IAEA, INDC(NDS)-0833, 2021). A site's number counts its element's sites in the structure's order.", "The isomer shift is against Ru metal, from the density at the nucleus by a straight line that is fitted to the measured shifts of 11 sites. Four of those are complex ions, which we calculated in salts of our own choice. We haven't compared this nucleus's calculated couplings with measured ones."], "structure": {"cell": {"a": 4.37, "c": 8.19}, "sites": [["Sc", "2d", "1/3", "2/3", 0.2136], ["Ru", "2c", 0, 0, 0.3501], ["Ru", "2d", "1/3", "2/3", 0.8916], ["Al", "1a", 0, 0, 0], ["Al", "2d", "1/3", "2/3", 0.58]], "relaxed_in": "r²SCAN", "starting_structure": "a calculated one from the Alexandria database"}, "values": {"sites": {"Ru1": {"isomer_shift_mm_per_s": -0.19, "quadrupole_coupling_mm_per_s": -0.26, "Vzz_1e21_V_per_m2": -3.32, "asymmetry": 0.01, "Vzz_axis": "along c (towards a neighbouring Ru)"}, "Ru2": {"isomer_shift_mm_per_s": -0.36, "quadrupole_coupling_mm_per_s": 0.25, "Vzz_1e21_V_per_m2": 3.22, "asymmetry": 0.01, "Vzz_axis": "along c (along its bonds to Al and Sc)"}}, "mean_isomer_shift_mm_per_s": -0.28}, "ground_state": {"method": "r²SCAN", "program": "dft", "energy_above_hull_meV_per_atom": 35, "magnetic_order": "none"}, "notes_on_the_results": {"notes": ["By Löwdin's projections, Ru1's d orbitals hold 7.53 electrons, and dxy + dx²−y² − (dxz + dyz)/2 − dz² is +0.20, with z along the axis of Vzz; Ru2's d orbitals hold 7.57 electrons, and dxy + dx²−y² − (dxz + dyz)/2 − dz² is +0.07, with z along the axis of Vzz. These counts move charge from anions to cations, so they compare only between sites with like neighbours, and to about 0.03 electron. A positive imbalance makes Vzz more positive, but uneven p orbitals, which aren't counted, often outweigh it.", "The remaining notes are on the crystal's structure and ground state.", "The crystal's relaxation began in space group C2/m with 9 atoms in the primitive cell, and ended within 0.03 Å of the higher symmetry of space group P-3m1."]}, "run_times": {"this_property": ["r²SCAN single point with electric field gradients, 2 runs (9 atoms): 18 s (1,350 k-points) and 29 s (2,880 k-points) on 16 vCPUs (AMD EPYC).", "r²SCAN single point (9 atoms, 720 k-points): 13 s on 16 vCPUs (AMD EPYC).", "Together these used 16 vCPU-minutes."]}}